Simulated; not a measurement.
{"formula": "Na3FeB4O9", "space_group": "P2_1/m", "property": "altermagnetism and spin splitting", "method": {"name": "r²SCAN+U (U = 2.5 eV on Fe)", "program": "dft", "known_error": "Its classing of a given order agreed with a second analysis for all 137 antiferromagnets in our tests, so it is as sure as the calculated order and structure."}, "notes": ["The remaining notes are on the crystal's structure and ground state.", "In our tests on oxides, the gap in r²SCAN with a U missed measured ones by 0.5 eV on average, and was about as often too wide as too narrow.", "r²SCAN+U can choose the wrong magnetic order, or give one to a crystal that really has none."], "structure": {"cell": {"a": 6.222, "b": 8.763, "c": 6.838, "beta": 99.78}, "sites": [["Na", "2e", 0.0773, 0.25, 0.5035], ["Na", "4f", 0.2521, 0.5331, 0.824], ["Fe", "2e", 0.2857, 0.25, 0.1323], ["B", "2e", 0.4856, 0.25, 0.7756], ["B", "2e", 0.6247, 0.25, 0.4712], ["B", "4f", 0.251, 0.5469, 0.2817], ["O", "2e", 0.2852, 0.25, 0.8586], ["O", "2e", 0.4348, 0.25, 0.5623], ["O", "2e", 0.5755, 0.25, 0.2585], ["O", "4f", 0.132, 0.0819, 0.2199], ["O", "4f", 0.2337, 0.6119, 0.4612], ["O", "4f", 0.3819, 0.6093, 0.1585]], "relaxed_in": "r²SCAN+U (U = 2.5 eV on Fe)", "starting_structure": "a guess, made by putting other elements into another crystal's structure, and relaxing or resizing it with learned potentials"}, "values": {"is_altermagnet": false, "largest_spin_moment_within_a_sphere_μB": 3.79}, "ground_state": {"method": "r²SCAN+U", "program": "dft", "energy_above_hull_meV_per_atom": 0, "magnetic_order": "antiferromagnetic"}, "notes_on_the_results": {"notes": ["In the calculated order, spins are parallel out to 6.22 Å, and opposed in all of the Fe–Fe pairs at 6.84 Å and in all at 6.86 Å. The real crystal's pattern can be another.", "It isn't an altermagnet, since a translation takes one spin's atoms to the other's, which makes the two spins' bands the same at every k-point. None of the orders that were searched is one."]}}